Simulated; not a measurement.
{"formula": "SnSeS", "space_group": "P6_3mc", "property": "one free layer's structure and bands, and the energy to peel it off the crystal", "method": {"name": "r²SCAN+rVV10, with HSE06 for the gap that is marked so", "program": "dft", "known_error": "In our tests its exfoliation energies lay within the wide scatter of measurements for three crystals and 35% under the one measurement for a fourth, the gaps of 11 monolayers were on average a fifth narrower than tunnelling spectra give on a substrate (which itself narrows them), and the ionisation energies of three dichalcogenides were within 0.15 eV of the usual values on a substrate, so that with the narrow gaps their affinities came out 0.4 to 0.6 eV too large, while wide-gap BN's ionisation energy was 1.5 eV too small. Those tests were all without HSE06."}, "notes": ["A layer's two faces differ, and the crystal's layers all point one way, so the free layer's energy includes that of the field across it, which the crystal lacks.", "The layer is polar, so its ionisation energies and affinities are for its lower face and then its upper one, by the heights in its structure.", "The layer's other figures leave out spin–orbit coupling.", "The shortest contact between the crystal's layers is Se–S.", "The layer was relaxed with about 14 Å of vacuum between its images, keeping its symmetry, and wasn't tested for distortions or unstable vibrations. Its cell is converged to about 0.3% by its stress, with any steps made between relaxations in fixed cells.", "The space group and the ground state are the bulk crystal's, as are the sizes of the errors in the later notes, though their warnings about the method hold for the layer too.", "The remaining notes are on the crystal's structure and ground state.", "With spin–orbit coupling a gap in r²SCAN+rVV10 is usually too narrow, so it needn't be nearer the real one than the gap without."], "caution": "Some of these results are doubtful; see the notes after them.", "values": {"exfoliation_energy_meV_per_Å2": 16.9, "exfoliation_energy_meV_per_atom": 68, "layer_band_gap_eV": 1.31, "layer_gap_is_direct": false, "layer_least_direct_gap_eV": 1.74, "layer_valence_top_at": "Γ", "layer_conduction_bottom_at": "M", "layer_band_gap_hse06_eV": 1.73, "layer_band_gap_with_spin_orbit_eV": 1.18, "layer_ionisation_energy_eV": [6.37, 6.68], "layer_electron_affinity_eV": [5.07, 5.37], "layer_step_in_vacuum_level_eV": 0.3, "layer_magnetic_order": "none", "layer_thickness_between_outermost_nuclei_Å": 3.04, "layer_strain_when_freed_percent": -0.2, "layer_spacing_in_the_crystal_Å": 6.08, "shortest_contact_between_layers_Å": 3.73}, "structure": {"free_layer": {"layer_group_in_its_standard_setting": "p3m1", "cell": {"a": 3.737, "b": 3.737, "gamma": 120.0}, "columns": ["element", "x", "y", "height_Å"], "atoms": [["Sn", 0.0, 0.0, 0.076], ["Se", 0.3333, 0.6667, -1.52], ["S", 0.6667, 0.3333, 1.52]], "relaxed_in": "r²SCAN+rVV10"}, "bulk_crystal": {"cell": {"a": 3.745, "c": 12.155}, "sites": [["Sn", "2b", "1/3", "2/3", 0], ["Se", "2a", 0, 0, 0.131], ["S", "2b", "1/3", "2/3", 0.3809]], "relaxed_in": "r²SCAN+rVV10", "starting_structure": "a calculated one from the Open Quantum Materials Database"}}, "ground_state": {"method": "r²SCAN+rVV10", "program": "dft", "energy_above_hull_meV_per_atom": 13, "magnetic_order": "none"}, "notes_on_the_results": {"notes": ["Where the edges lie is less sure than the gap, since other valleys may come close.", "In HSE06, by the DFT code, at the same positions and without spin–orbit coupling or a dipole correction, the layer's gap is 1.73 eV, indirect by 0.47 eV. The crystal's gap in HSE06 is 1.45 eV.", "In the DFT code's r²SCAN+rVV10, with no dipole correction, the layer's gap is 1.18 eV with spin–orbit coupling and 1.31 eV without.", "The remaining notes are on the crystal's structure and ground state.", "The crystal's relaxation began in space group Cmc2_1 with 6 atoms in the primitive cell, and ended within 0.03 Å of the higher symmetry of space group P6_3mc.", "Another structure of this formula, one from OQMD in space group Pmn2_1, lies 8 meV per atom below the crystal.", "At its size, the gap in r²SCAN+rVV10 is typically 20 to 40% too narrow, by our tests, and can be under half the real one."]}, "run_times": {"this_property": ["r²SCAN+rVV10 single point, 7 runs: from 5 s (3 atoms, 36 k-points, cell with vacuum) to 14 s (6 atoms, 108 k-points) on 4 vCPUs (AMD EPYC), summing to 50 s.", "r²SCAN+rVV10 relaxation in a fixed cell, 3 runs (3 atoms, 36 k-points, cell with vacuum): from 5 s to 10 s (both of those: 4 steps) on 4 vCPUs (AMD EPYC), summing to 21 s.", "r²SCAN+rVV10 single point with band energies, 4 runs (3 atoms, 36 k-points, cell with vacuum): from 5 s (bands at 8 k-points) to 9 s (bands at 38 k-points) on 4 vCPUs (AMD EPYC), summing to 29 s.", "HSE06 single point with band energies, 2 runs: 13 s (3 atoms, 98 k-points, bands at 1 k-point, cell with vacuum) and 31 s (6 atoms, 147 k-points, bands at 4 k-points) on 16 vCPUs (AMD EPYC).", "r²SCAN+rVV10+SOC single point with band energies (3 atoms, 36 k-points, bands at 10 k-points, cell with vacuum): 9 s on 4 vCPUs (AMD EPYC).", "r²SCAN+rVV10+SOC single point with band energies (3 atoms, 36 k-points, with a search for the band edges over many further k-points, cell with vacuum): 9 s on 16 vCPUs (AMD EPYC).", "Together these used 21 vCPU-minutes."]}}